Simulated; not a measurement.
{"formula": "TiV8", "space_group": "I4/mmm", "property": "optical response and colour of a metal", "method": {"name": "r²SCAN", "program": "dft", "known_error": "In our tests on 21 metals, its reflectance near 633 nm missed the measured one by 4 percentage points in the median, but by 19 to 28 in copper, TiN and AuAl₂, and in an earlier test by 38 in VN."}, "notes": ["The spectrum is that of independent particles, without local fields or spin–orbit coupling. The free electrons' damping isn't calculated, but taken as 0.1 eV. The transitions between bands are smeared by 0.1 eV, and their lifetimes, which would smooth peaks and dips, are left out.", "A reflectance is a flat surface's at normal incidence, and the colour is that of its mirror reflection in daylight. They and ε are means over polarisations. The film is free-standing and has that mean ε, and the sunlight is AM1.5G. The sphere is far smaller than the wavelength, and a value for a range is a mean over photon energy.", "These are the figures of the magnetic order that is given, and can change much with that order. The plasma energy and colour can be far off if the moments are false. Its magnetic order, with its orbitals, has less symmetry than the structure, and so adds to any difference between polarisations. Domains, or warmth, would average that part out.", "The lowest plasmon is taken as the first energy at which ε₁ rises through zero with an ε₂ under 2, or under 5 if that zero is sharp. The strongest peak of energy loss can lie far higher. Over 8 eV ε₁ often grazes zero, so the plasmon can be many eV wide, and another zero could have counted. Its energy hasn't been tested against measurement."], "caution": "The crystal's structure or ground state is in some doubt; see the notes after the results.", "structure": {"cell": {"a": 7.465, "c": 4.484}, "sites": [["Ti", "2a", 0, 0, 0], ["V", "8h", 0.3317, 0.3317, 0], ["V", "8i", 0.3394, 0, 0]], "relaxed_in": "r²SCAN", "starting_structure": "a calculated one from the Alexandria database"}, "values": {"unscreened_plasma_energy_of_free_electrons_eV": 4.13, "polarisation_of_plasmon_and_onset": "along c", "lowest_plasmon_eV": 9.41, "interband_onset_eV": null, "reflectance_percent": {"450 nm": 58, "550 nm": 59, "633 nm": 59, "650 nm": 59}, "permittivity_at_633_nm": {"ε1": 0.52, "ε2": 27}, "interband_ε2": {"0.5 eV": 110, "0.75 eV": 68, "1 eV": 40, "1.25 eV": 26, "1.5 eV": 25, "2 eV": 27, "3 eV": 21, "5 eV": 9.7}, "colour_CIELAB": {"L*": 81, "a*": -1, "b*": 1, "C*": 1}, "sunlight_absorbed_by_an_opaque_piece_percent": 35, "daylight_through_a_10_nm_film_percent": 16, "width_of_hyperbolic_range_eV": null, "absorption_of_a_small_sphere_in_water_um2_per_um3": {"400 to 700 nm": 11, "700 to 1350 nm": 4.6}, "mean_interband_ε2_from_800_to_2500_nm": 49}, "ground_state": {"method": "r²SCAN", "program": "dft", "energy_above_hull_meV_per_atom": 107, "magnetic_order": "antiferromagnetic"}, "notes_on_the_results": {"notes": ["The free electrons' plasma energy is 4.13 eV (3.6 across c and 5.0 along c). The plasmon is given for light polarised along c, where the crystal conducts best. With the transitions between bands, the lowest plasmon lies at 9.41 eV, where that polarisation's ε₁ rises through zero and ε₂, with the free electrons' part, is 0.93.", "Up to 8 eV, the mean ε₂ of the transitions between bands has a local peak of 5.0 at 7.6 eV. For light polarised along c, the ε₂ of the transitions between bands is already over 1 at 0.3 eV, the lowest energy that is looked at, so no onset is given. A clear window, in which it stays under 1 just above the plasmon, is looked for only where the plasmon lies under 5 eV.", "At 633 nm, by axis, ε is 3.9 + 29i across c and −6.3 + 25i along c. Depending on the polarisation, it reflects 57% across c and 62% along c, a contrast of 5 points.", "The absorption of a small sphere of it in water has no strong, clear peak between 0.5 and 5 eV, but rises to 39 μm² per μm³ by 5 eV. The sphere's plasmon needs ε₁ near −3.5 and a small ε₂.", "From 1.45 eV to 2.70 eV, ε₁ is negative for one polarisation and positive for another. But to count as hyperbolic it has to be larger in size than ε₂ in both, and no such range is 0.05 eV wide. Within that stretch it comes nearest at 1.84 eV, where ε is 3.5 + 28i across c and −5.1 + 26i along c.", "The order of its spins splits polarisations that the structure makes alike, so its contrast between polarisations and any hyperbolic range may owe something to that order, and aren't given as values.", "The remaining notes are on the crystal's structure and ground state.", "DFT often gives a metal weak moments that the real one lacks, so this one's may not be real.", "In its magnetic order, a distortion strains the crystal by up to 1.5%, which is averaged out in the structure that is given."]}, "run_times": {"this_property": ["r²SCAN single point with independent-particle optics (9 atoms, 768 k-points, 384-point k-mesh for the optics, 147 bands, k·p interpolation between the k-points, spin-polarised): 2.7 min on 16 vCPUs (Intel Xeon)."]}}